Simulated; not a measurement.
{"formula": "Cs2WF6", "space_group": "P-3m1", "property": "magnetic ordering temperature, exchange couplings and magnons", "method": {"name": "r²SCAN+U (U = 3 eV on W) fit to collinear orders' energies, with a classical Monte Carlo", "program": "The DFT code and UppASD 6.0.2", "known_error": "On oxides and fluorides with a U it was mostly too low, and came within a quarter of the measured ordering temperature for 7 of 9 in our first test but only 1 of 11 in a second, where it gave 0.1 to 2 times the measured one, and it was far too high for a ferromagnetic iodide."}, "notes": ["These values belong to the calculated collinear order, which may well not be the real one, and another order would have others.", "The couplings are from the energies of collinear orders, with the relaxed crystal held. 12 runs were made, in cells of up to 36 atoms. The k-meshes have 18 to 36 points.", "The model leaves out anisotropy, which can hold a collinear order against a small gain.", "The Curie–Weiss temperature is much rougher than an ordering temperature, and can have the wrong sign where couplings compete.", "A coupling's neighbours are the number of such pairs that an atom of its first site has, on average.", "With the same couplings, quantum spins S would have mean-field and Curie–Weiss temperatures (S + 1)/S times as large as these classical ones.", "With a U the couplings and magnons may still be too strong. Classical spins order too low, which can hide that in the temperature.", "The values leave out spin–orbit coupling.", "The remaining notes are on the crystal's structure and ground state.", "The gap in r²SCAN+U may be too narrow, but a U on Mo or W can also open a gap in a crystal that is really a metal.", "The magnetic orders were compared without spin–orbit coupling, which is strong on W, and can change which is lowest.", "r²SCAN+U can choose the wrong magnetic order, or give one to a crystal that really has none."], "caution": "Some of these results are doubtful; see the notes after them.", "values": {"curie_temperature_K": null, "mean_field_temperature_K": null, "curie_weiss_temperature_K": -0.37, "model_keeps_the_order": false, "magnon_bandwidth_meV": null, "mean_spins_with_what_they_induce_μB": {"W": 2.0}, "chief_couplings": [{"pair": "W–W", "distance_Å": 5.03, "neighbours": 2, "J_meV": 0.0}, {"pair": "W–W", "distance_Å": 6.29, "neighbours": 6, "J_meV": -0.02}, {"pair": "W–W", "distance_Å": 8.05, "neighbours": 12, "J_meV": 0.0}]}, "structure": {"cell": {"a": 6.288, "c": 5.029}, "sites": [["Cs", "2d", "1/3", "2/3", 0.2978], ["W", "1a", 0, 0, 0], ["F", "6i", 0.15, 0.85, 0.7765]], "relaxed_in": "r²SCAN+U (U = 3 eV on W)", "starting_structure": "a calculated one, made by putting other elements into a structure from the Materials Project or the Crystallography Open Database and relaxing it with the learned potential PET-OMat"}, "ground_state": {"method": "r²SCAN+U", "program": "dft", "energy_above_hull_meV_per_atom": 0, "magnetic_order": "ferromagnetic", "kind_of_order_is_decided_in_this_method": false}, "notes_on_the_results": {"notes": ["They are fitted to E = −Σ J e·e over pairs of unit vectors, so a positive J favours parallel spins. There are 3 couplings, out to 8.1 Å, which take in those of longer bonds. The fit misses the energies by 0.00 meV per spin, where those energies span 0.08 meV per spin. One of the orders lies 0.07 meV per spin below the calculated order.", "All of one atom's couplings add up to: W −0.09 meV.", "Cooled in UppASD, the model ends in a spiral with a period of about 9.4 Å, 0.08 meV per spin below this order. In that state the W–W pairs at 6.29 Å that are parallel in this order have a mean cosine of −0.50, and the W–W pairs at 8.05 Å that are parallel in this order have a mean cosine of −0.50.", "In a classical Monte Carlo (UppASD) the cooled state orders at 0.10 K, against 0.22 K in mean field. Since that state isn't the collinear order that was calculated, neither of its temperatures is given as a value.", "The remaining notes are on the crystal's structure and ground state.", "The lowest calculated mixture of competing phases rests on the fitted energy of W, with which that metal's compounds are usually off by 0.1 eV for each of its atoms, and seldom by over 0.3. Alloys and other metal-rich compounds of W are left out in r²SCAN+U, and one of them might lower the mixture.", "The magnetic order is undecided, since the lowest states are too close to rank with confidence."]}, "run_times": {"this_property": ["r²SCAN+U single point, 6 runs (18 atoms, spin-polarised): from 8 s (36 k-points) to 11 s (30 k-points) on 4 vCPUs (AMD EPYC), summing to 58 s.", "r²SCAN+U single point, 6 runs (36 atoms, spin-polarised): from 9 s to 27 s (both of those: 18 k-points) on 16 vCPUs, summing to 86 s.", "UppASD, classical Heisenberg Monte Carlo temperature scan with the model's ground state (1 spin and 10 couplings per cell, supercells of some thousands of spins): 23 s on 16 vCPUs (Intel Xeon).", "Together these used 33 vCPU-minutes."]}}